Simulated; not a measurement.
{"formula": "K2NaNpBr6", "space_group": "P2_1/c", "property": "effective masses", "method": {"name": "r²SCAN+rVV10 without spin–orbit coupling or phonons, as the bare bands' conductivity masses, averaged over each edge's carriers at 300 K", "program": "The DFT code and BoltzTraP2 26.3.1"}, "notes": ["A carrier's mass is the harmonic mean over directions.", "The distance to the next band is the least at one k-point, among the states within 0.1 eV of the edge.", "A density-of-states mass is that of one band with both spins which would hold as many carriers.", "The moments are held in their order, which a real crystal may have lost at 300 K. Another order, even of nearly the same energy, can halve or double a heavy mass.", "Values are capped at 50 mₑ. A heavier mass is only rough, and the interpolation's noise can make it far too light.", "In reality an actinide's 5f bands are much changed by spin–orbit coupling and by correlation, which are left out, so the figures for any edge that is made of them are only a rough guide.", "Coordinates of k are in the reciprocal axes of the conventional cell.", "The remaining notes are on the crystal's structure and ground state.", "A partly filled 5f shell has several states in r²SCAN, and a calculation can end in one that is up to 0.1 eV per atom above the lowest, with another gap and another ranking of the magnetic orders.", "The ground state's moments on neptunium are the spins alone, without the orbital moments that spin–orbit coupling brings. The real moments on neptunium, and their order, may be quite different, or they may vanish.", "r²SCAN puts the filled 5f levels of neptunium too high and the empty ones too low, so the real gap may be much wider than r²SCAN's, as it was by 1.5 to 2 eV in our tests of three dioxides.", "With spin–orbit coupling a gap in r²SCAN+rVV10 is usually too narrow, so it needn't be nearer the real one than the gap without.", "r²SCAN+rVV10 can choose the wrong magnetic order, or give one to a crystal that really has none."], "caution": "Some of these results are doubtful; see the notes after them.", "values": {"electron_mass_mₑ": "over 50", "electron_masses_by_direction_mₑ": {"along b": "over 50", "at 9° from c": "over 50", "at 9° from the normal to the bc plane": "over 50"}, "electron_density_of_states_mass_mₑ": 19, "effective_density_of_conduction_states_at_300_K_per_cm3": 2.1e+21, "conduction_bottom_at": "zone-boundary point k = (0.5, 0, 0)", "distance_to_the_next_conduction_band_of_its_spin_eV": 0.0, "distance_to_the_conduction_bottom_of_the_other_spin_eV": 0.79, "hole_mass_mₑ": "over 50", "hole_masses_by_direction_mₑ": {"along b": 22, "at 13° from [10−1]": "over 50", "at 23° from [101]": "over 50"}, "hole_density_of_states_mass_mₑ": 14, "effective_density_of_valence_states_at_300_K_per_cm3": 1.3e+21, "valence_top_at": "Γ", "distance_to_the_next_valence_band_of_its_spin_eV": 0.0, "distance_to_the_valence_top_of_the_other_spin_eV": 2.21}, "structure": {"cell": {"a": 7.424, "b": 8.146, "c": 13.071, "beta": 123.36}, "sites": [["K", "4e", 0.2127, 0.0903, 0.7487], ["Na", "2a", 0, 0, 0], ["Np", "2d", 0.5, 0, 0.5], ["Br", "4e", 0.1236, 0.1879, 0.4406], ["Br", "4e", 0.2658, 0.694, 0.443], ["Br", "4e", 0.3701, 0.0374, 0.249]], "relaxed_in": "r²SCAN+rVV10", "starting_structure": "a calculated one from the Alexandria database"}, "ground_state": {"method": "r²SCAN+rVV10", "program": "dft", "energy_above_hull_meV_per_atom": 34, "magnetic_order": "ferromagnetic", "kind_of_order_is_decided_in_this_method": false}, "notes_on_the_results": {"notes": ["The conduction band comes within 0.02 eV of its bottom at Γ too.", "Electrons, whose edge lies at the zone-boundary point k = (0.5, 0, 0): 280 mₑ along b, 300 at 9° from c and 1300 at 9° from the normal to the bc plane, with a harmonic mean of 390. Their band comes within 0.02 eV of that edge at Γ, where the gap counts as direct. Their density-of-states mass, that of one band with both spins which would hold as many carriers as all their valleys do, is 19.0 mₑ. At the edge's own wavevector, the next band of its spin lies 0.03 eV higher. Among the states within 0.1 eV of the edge, that vertical distance falls to zero. The other spin's edge lies about 0.79 eV higher.", "Holes, whose edge lies at Γ: 21.7 mₑ along b, 810 at 13° from [10−1] and 1100 at 23° from [101], with a harmonic mean of 62. Their density-of-states mass, that of one band with both spins which would hold as many carriers as all their valleys do, is 13.6 mₑ. At the edge's own wavevector, the next band of its spin lies 0.01 eV lower. Among the states within 0.1 eV of the edge, that vertical distance falls to zero. The other spin's edge lies about 2.21 eV lower.", "HSE06 puts a band edge in another valley, so the masses may differ from these.", "The gap of these bands, 1.92 eV, is well under HSE06's, 3.79, so their edges may be other states than the real ones, or have other shapes.", "A check of the slopes at some points suggests that the interpolation makes the electrons about 12% too heavy.", "The remaining notes are on the crystal's structure and ground state.", "The magnetic order is undecided, since the lowest states are too close to rank with confidence."], "on_the_method": {"known_error": "We have no test on magnets or on bands as narrow as its electrons' and holes', whose masses depend strongly on the functional, and whose real carriers often hop as small polarons."}}, "run_times": {"this_property": ["r²SCAN+rVV10 single point with band energies, 4 runs (20 atoms, 64 k-points, spin-polarised): from 9.1 min (bands at 40 k-points) to 20 min (bands at 320 k-points) on 16 vCPUs, summing to 54 min.", "BoltzTraP2, band interpolation and Boltzmann transport (20 atoms, 14 bands, 32 irreducible k-points): 3 s on 4 vCPUs (AMD EPYC).", "Together these used 14 vCPU-hours."]}}